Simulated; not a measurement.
{"formula": "LiBaB9O15", "space_group": "R3c", "property": "effective masses", "method": {"name": "r²SCAN without spin–orbit coupling or phonons, as the bare bands' conductivity masses, averaged over each edge's carriers at 300 K", "program": "The DFT code and BoltzTraP2 26.3.1", "known_error": "We have no test on bands as narrow as its holes', whose masses depend strongly on the functional, and whose real carriers often hop as small polarons, while in our tests the electrons' masses of 12 semiconductors were 8% off HSE06's."}, "notes": ["A carrier's mass is the harmonic mean over directions.", "The distance to the next band is the least at one k-point, among the states within 0.1 eV of the edge.", "A density-of-states mass gives the effective density of states at 300 K, and can lie under the conductivity mass where a band isn't parabolic.", "The remaining notes are on the crystal's structure and ground state.", "The gap in r²SCAN is typically 20 to 30% too narrow, by our tests."], "values": {"electron_mass_mₑ": 0.64, "electron_masses_by_direction_mₑ": {"in the ab plane": 0.65, "along c": 0.63}, "electron_density_of_states_mass_mₑ": 0.63, "effective_density_of_conduction_states_at_300_K_per_cm3": 1.3e+19, "conduction_bottom_at": "Γ", "distance_to_the_next_conduction_band_eV": 1.03, "hole_mass_mₑ": 24, "hole_masses_by_direction_mₑ": {"in the ab plane": 31, "along c": 16}, "hole_density_of_states_mass_mₑ": 15, "effective_density_of_valence_states_at_300_K_per_cm3": 1.5e+21, "valence_top_at": "Γ", "distance_to_the_next_valence_band_eV": 0.0}, "structure": {"cell": {"a": 11.001, "c": 17.074}, "sites": [["Li", "6a", 0, 0, -0.0001], ["Ba", "6a", 0, 0, 0.2389], ["B", "18b", -0.0014, 0.43, 0.4831], ["B", "18b", 0.0656, 0.2684, 0.4222], ["B", "18b", 0.1296, 0.3984, 0.2111], ["O", "18b", 0.0168, 0.2682, 0.2053], ["O", "18b", 0.079, 0.3972, 0.4273], ["O", "18b", 0.1048, 0.5513, 0.0267], ["O", "18b", 0.1603, 0.4958, 0.1506], ["O", "18b", 0.2184, 0.4405, 0.2729]], "relaxed_in": "r²SCAN", "starting_structure": "a measured one from the Crystallography Open Database"}, "ground_state": {"method": "r²SCAN", "program": "dft", "energy_above_hull_meV_per_atom": 0, "magnetic_order": "none"}, "run_times": {"this_property": ["r²SCAN single point with band energies, 5 runs (52 atoms, 3×3×3 k-mesh): from 24 s (bands at 16 k-points) to 3.5 min (bands at 320 k-points) on 16 vCPUs (AMD EPYC), summing to 8.2 min.", "BoltzTraP2, band interpolation and Boltzmann transport (52 atoms, 12 bands, 131 irreducible k-points): 3 s on 4 vCPUs (Intel Xeon).", "Together these used 2.2 vCPU-hours."]}}